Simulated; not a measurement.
{"material": "amorphous Hf₆₀Y₄₀ oxide", "nominal_atomic_percent": {"Hf": 21.43, "O": 64.29, "Y": 14.29}, "how_its_cells_were_made": "The learned potential PET-MAD-S 1.6 cooled 6 melts of about 98 atoms (starting temperature 4200 to 4500 K) at 93 to 890 K/ps, with its pressure corrected to DFT's, to 45% of their starting temperature, and then to 300 K in a few ps. VASP, in r²SCAN+rVV10 without spin, then relaxed each glass's atoms and volume at 0 K. Springs kept the hot anions from pairing. So fast a quench leaves more disorder than a real glass has, and the composition may really crystallise or unmix.", "cell": "Number 5 of 6. One cell's values scatter about the glass's.", "atoms_in_the_cell": {"Hf": 21, "O": 63, "Y": 14}, "structure": {"method": "A learned potential's quench, last relaxed in r²SCAN+rVV10 by our DFT code.", "cubic_cell_side_angstrom": 10.752, "positions_angstrom": {"Hf": [[9.64, 1.82, 1.69], [8.44, 6.8, 9.69], [9.47, 6.9, 2.37], [10.45, 2.09, 5.17], [7.75, 2.39, 6.72], [3.18, 1.58, 10.66], [6.13, 7.94, 2.35], [1.87, 7.44, 9.1], [5.49, 8.38, 7.37], [1.44, 7.75, 5.88], [3.95, 9.41, 4.59], [6.61, 5.17, 7.61], [4.34, 9.26, 10.46], [4.91, 6.11, 9.96], [3.8, 4.07, 2.01], [10.63, 2.02, 8.76], [2.08, 1.45, 2.88], [0.99, 4.68, 3.69], [10.36, 4.98, 7.42], [5.44, 0.53, 2.09], [7.51, 10.42, 10.21]], "O": [[9.07, 5.64, 3.83], [6.49, 7.19, 8.76], [6.65, 4.08, 5.87], [4.87, 7.46, 0.75], [9.09, 0.71, 6.12], [9.03, 0.13, 0.67], [6.22, 1.14, 0.24], [10.24, 2.66, 10.65], [8.08, 3.12, 1.62], [0.1, 8.4, 2.03], [5.15, 4.11, 3.48], [3.62, 4.37, 5.86], [2.56, 3.2, 3.71], [8.5, 8.44, 3.45], [2.0, 9.04, 4.15], [6.38, 1.63, 3.43], [1.82, 1.79, 9.26], [4.0, 7.85, 8.9], [2.17, 3.19, 0.95], [2.81, 5.58, 2.86], [1.16, 6.34, 7.35], [5.11, 4.67, 0.65], [5.85, 9.67, 3.55], [6.25, 1.23, 6.1], [3.74, 0.56, 3.85], [1.05, 0.73, 4.42], [4.41, 9.96, 6.51], [6.64, 3.13, 8.27], [3.59, 0.02, 9.3], [6.25, 9.55, 0.97], [0.3, 5.63, 1.86], [3.69, 10.55, 1.16], [0.1, 2.86, 3.07], [9.25, 0.67, 3.4], [10.26, 8.63, 5.75], [0.92, 3.94, 8.53], [4.41, 2.65, 9.6], [3.69, 1.85, 6.97], [6.56, 6.44, 3.58], [8.58, 2.82, 4.9], [10.72, 10.73, 8.87], [6.02, 6.72, 6.25], [5.87, 9.72, 9.01], [0.05, 7.56, 9.89], [3.53, 7.67, 5.82], [1.66, 8.88, 7.61], [9.39, 3.19, 7.59], [0.93, 6.61, 4.3], [8.08, 6.99, 0.95], [7.04, 5.23, 9.74], [7.28, 9.07, 6.39], [0.84, 0.56, 1.54], [9.74, 5.31, 9.42], [8.6, 8.87, 9.45], [4.25, 7.85, 3.23], [2.3, 8.6, 0.07], [8.58, 6.11, 7.24], [4.71, 5.17, 8.22], [2.68, 5.76, 10.03], [4.15, 2.08, 1.79], [0.28, 4.12, 5.53], [0.73, 1.7, 6.87], [7.89, 0.8, 8.57]], "Y": [[8.03, 7.19, 5.27], [3.05, 3.75, 7.86], [0.09, 9.63, 0.07], [4.58, 2.51, 5.02], [4.54, 5.93, 4.74], [2.18, 7.57, 2.25], [2.22, 0.26, 7.55], [7.47, 0.09, 4.62], [9.26, 9.76, 7.47], [6.64, 3.26, 10.57], [7.4, 4.04, 3.56], [5.36, 1.05, 8.16], [0.71, 4.59, 10.68], [10.56, 9.72, 3.77]]}}, "density": {"method": "The volume that VASP's r²SCAN+rVV10 gave after the learned potential's quench.", "known_error": "It was 4% from the measured density (root mean square) in 45 oxide glasses and dense films.", "g_per_cm3": 8.02}, "thermal_conductivity": {"method": "Calculated by the harmonic theory of Allen and Feldman, in r²SCAN+rVV10 without spin, by our plane-wave PAW DFT code. That relaxed the cell's atoms again at its volume, to 0.003 eV/Å, and found its force constants by perturbation theory, at 500 eV and Γ. They were interpolated to 4×4×4 wavevectors, with the long-ranged forces of the Born charges. A mode's diffusivity sums its couplings to the others by the heat flux, and we gave that sum's delta function a Gaussian's standard deviation of 1.1 meV, which is four spacings of the lower half of the modes. The modes have Bose–Einstein statistics, and the structure is frozen at every temperature. Anharmonicity, the long free paths of sound waves, any electrons' heat and a film's interfaces are left out.", "known_error": "It usually reads low, and it failed its check on films. For about 55 bulk oxide glasses at room temperature, it gave a median 0.8 of the measured value, and 0.65 to 1.1 for eight in ten. About a quarter of those were measured as diffusivities, which we multiplied by our own heat capacities. For 19 oxide and nitride films the median was 0.8 too, but that range was 0.5 to 1.6, and it predicted the changes between one laboratory's films no better than assuming none. In–Zn and In–Ga–Zn oxides read 0.45 to 0.75, and no oxide of Hf or Zr could be checked. Other temperatures are nearly unchecked, and the cold values can be much lower still, as Si₃N₄'s was at 100 K.", "at_300_k_w_per_m_k": 0.911, "along_x_y_and_z_at_300_k_w_per_m_k": [0.882, 0.934, 0.916], "by_temperature_w_per_m_k": {"100 K": 0.46, "150 K": 0.635, "200 K": 0.761, "250 K": 0.849, "300 K": 0.911, "400 K": 0.985, "500 K": 1.03, "600 K": 1.05}}, "dielectric_response": {"method": "Perturbation theory in r²SCAN+rVV10 by our DFT code, on a shifted 2×2×2 mesh, with the ions' part from the harmonic modes at Γ. One soft mode can dominate that part in a cell.", "known_error": "These weren't themselves checked against measurements. In 356 oxide cells both constants were a median 2% above those of a method in VASP, whose static constant erred by about 25% against measured oxides. That one was 1.6 to 1.8 times too high for five of nine films with much La or Zr, and only 0.4 to 0.6 of the four highest measured constants, those of Nb₂O₅, SrTa₂O₆, LaLuO₃ and a bismuth borate.", "electronic_dielectric_constant": 4.29, "static_dielectric_constant": 24.5, "mean_born_charges_e": {"Hf": 4.91, "O": -2.51, "Y": 3.91}}, "notes_on_the_results": {"remarks": ["3 of the 6 melts showed Bragg peaks at first, and ended amorphous only when cooled again, faster."]}, "run_times": ["r²SCAN+rVV10 relaxation, perturbation theory with a field and Allen–Feldman sums in our DFT code (98 atoms): 727 s on 16 vCPUs (AMD EPYC)."]}